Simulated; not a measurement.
{"formula": "La6Ge2AsSe3", "space_group": "C2/m", "property": "electric field gradients and quadrupole couplings", "method": {"name": "r²SCAN+rVV10", "program": "dft", "known_error": "In our tests on 74 crystals, 83 quadrupole couplings of various elements lay typically 10% from the measured ones, and within 25% four times in five, though small ones can be far off."}, "notes": ["The gradients are for atoms at rest. Vzz is the tensor's principal value of largest size. A coupling is the size of eQVzz/h, for the isotope's tabulated quadrupole moment Q (Stone, IAEA, INDC(NDS)-0833, 2021). A site's number counts its element's sites in the structure's order."], "caution": "Some of these results are doubtful; see the notes after them.", "values": {"sites": {"La1": {"Vzz_1e21_V_per_m2": 2.67, "asymmetry": 0.4, "isotope": "139La", "quadrupole_coupling_size_MHz": 13.3, "highest_NQR_line_MHz": 2.8}, "La2": {"Vzz_1e21_V_per_m2": 1.04, "asymmetry": 0.16, "isotope": "139La", "quadrupole_coupling_size_MHz": 5.18, "highest_NQR_line_MHz": 1.11}, "La3": {"Vzz_1e21_V_per_m2": -2.68, "asymmetry": 0.19, "isotope": "139La", "quadrupole_coupling_size_MHz": 13.4, "highest_NQR_line_MHz": 2.85}, "Ge": {"Vzz_1e21_V_per_m2": 0.92, "asymmetry": 0.33, "isotope": "73Ge", "quadrupole_coupling_size_MHz": 4.38, "highest_NQR_line_MHz": 0.724}, "As": {"Vzz_1e21_V_per_m2": 1.65, "asymmetry": 0.58, "Vzz_axis": "at 56° to its shortest bond (to La)", "isotope": "75As", "quadrupole_coupling_size_MHz": 12.4, "highest_NQR_line_MHz": 6.53}, "Se1": {"Vzz_1e21_V_per_m2": -2.12, "asymmetry": 0.17}, "Se2": {"Vzz_1e21_V_per_m2": -1.98, "asymmetry": 0.04}}}, "structure": {"cell": {"a": 19.026, "b": 4.369, "c": 8.728, "beta": 103.16}, "sites": [["La", "4i", 0.1652, 0, 0.09], ["La", "4i", 0.169, 0, 0.5777], ["La", "4i", 0.4969, 0, 0.754], ["Ge", "4i", 0.3343, 0, 0.6687], ["As", "2a", 0, 0, 0], ["Se", "2c", 0, 0, 0.5], ["Se", "4i", 0.3343, 0, 0.1662]], "relaxed_in": "r²SCAN+rVV10", "starting_structure": "a calculated one from the Alexandria database"}, "ground_state": {"method": "r²SCAN+rVV10", "program": "dft", "energy_above_hull_meV_per_atom": 0, "magnetic_order": "none"}, "notes_on_the_results": {"notes": ["At As, a coarser mesh of k-points changes the gradient by 7%.", "By Löwdin's projections, As's p orbital along the axis of Vzz holds 1.33 electrons, and the two across it 1.32 each on average. These counts move charge from anions to cations, so they compare only between sites with like neighbours, and to about 0.03 electron. In our tests an imbalance of under 0.2 electron followed the gradient poorly.", "At La1, La2, La3, Ge, Se1 and Se2, a coarser mesh of k-points may change the gradient by up to a quarter, or by 0.04 × 10²¹ V/m² where it is small."]}, "run_times": {"this_property": ["r²SCAN+rVV10 single point with electric field gradients, 2 runs (12 atoms): 22 s (288 k-points) and 34 s (648 k-points) on 16 vCPUs (AMD EPYC).", "r²SCAN+rVV10 single point (12 atoms, 288 k-points): 26 s on 16 vCPUs (AMD EPYC).", "Together these used 22 vCPU-minutes."]}}